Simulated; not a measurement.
{"formula": "Sr2Mn3Bi2O2", "space_group": "I4/mmm", "property": "magnetocrystalline anisotropy and orbital moments", "method": {"name": "r²SCAN with spin–orbit coupling, in the projected form, by second variation, summed by tetrahedra", "program": "dft", "known_error": "On 20 ferromagnetic metals in our tests, given their measured structures and orders, it had the measured easy direction for 16 and the anisotropy constant within a factor of two for 10, but another order can reverse its sign. r²SCAN has no unique form for spins that can tilt. On 60 random magnets with small cells, in the DFT code but with smearing, older PAW data and coarser k-meshes, the spin–orbit part in its multicollinear form, which we trust less, differed from the projected form's by a median of 21%, and had the other sign for 6. In the projected form, second variation came within 10% of self-consistent runs for 56 of the 58 of those that had both."}, "notes": ["With so heavy an element, second variation can be a third off a self-consistent result.", "The anisotropy is for 0 K, and includes the dipolar energy. We haven't tested the orbital moments against measurements.", "The remaining notes are on the crystal's structure and ground state.", "r²SCAN can give a metal moments that are too large, or that the real one lacks, and can choose the wrong order.", "r²SCAN's large moments on Mn made several metals' volumes over 5% too large in our tests."], "caution": "The crystal's structure or ground state is in some doubt; see the notes after the results.", "values": {"anisotropy_constant_MJ_per_m3": 2.27, "anisotropy_energy_meV_per_magnetic_atom": 0.88, "easy_axis": "c", "hard_axis": "b", "direction_is_clear_of_the_k_point_error": true, "orbital_moments_μB": {"spins along c": {"Mn1": 0.0, "Mn2": 0.076}, "spins along a": {"Mn1": 0.01, "Mn2": 0.058}}}, "structure": {"cell": {"a": 4.264, "c": 20.61}, "sites": [["Sr", "4e", 0, 0, 0.4226], ["Mn", "2a", 0, 0, 0], ["Mn", "4d", 0, 0.5, 0.25], ["Bi", "4e", 0, 0, 0.1623], ["O", "4c", 0, 0.5, 0]], "relaxed_in": "r²SCAN", "starting_structure": "a calculated one from the Materials Project"}, "ground_state": {"method": "r²SCAN", "program": "dft", "energy_above_hull_meV_per_atom": 4, "magnetic_order": "antiferromagnetic"}, "notes_on_the_results": {"notes": ["In the calculated order, spins are opposed in all of the Mn2–Mn2 pairs at 3.02 Å and in none of the Mn1–Mn1 pairs at 4.26 Å. An element's sites are numbered as they come in the structure. The real crystal's pattern can be another.", "Spin–orbit coupling is added to the collinear state by second variation. In r²SCAN the spin moments within atomic spheres are Mn1 ±4.02, Mn2 ±4.14, O ±0.08 μB.", "The easiest direction is c. Spins along a cost 0.88 meV per magnetic atom more, and along b, the hardest, 1.12. The barrier between the first two is K = 2.27 MJ/m³, to within about 0.03 from the k-points and how they are summed. The order has less symmetry than the crystal, and these directions are for one of its domains.", "In meV per magnetic atom, the energy along a less that along c is made of +0.86 from spin–orbit coupling in second variation with smearing, +0.02 from removing the smearing and +0.00 from the dipolar fields between the atoms (without a sample's shape). Half the change in each element's spin–orbit energy is Sr −0.01, Mn +0.09, Bi +0.56, O +0.00. That splits what two elements cause together equally between them, and would add up to the first part if second order were exact.", "Orbital moments are means over a site's atoms, projected on orthogonalised (Löwdin) atomic orbitals, in second variation, and positive where parallel to the atom's spin.", "The dipolar part is summed over the spin density of the run without spin–orbit coupling. It leaves out each atom's field on itself, taking an atom to be all the points that lie nearest to it. With touching spheres as the atoms, it would be +0.01 meV per magnetic atom, in place of +0.00.", "In its projected form, r²SCAN sees the spin density only along the direction that is being tested, so a tilt of the spins away from that direction has no exchange field.", "The finest k-mesh has 784 points. The directions' energies are summed on it by tetrahedra, which have no smearing but converge more slowly with the k-mesh. The density, the spin and orbital moments and the elements' shares have a Gaussian smearing of 0.1 eV. The PAW data and the cutoff, of 594 eV, are the defaults of the DFT code.", "The remaining notes are on the crystal's structure and ground state.", "In its magnetic order, a distortion strains the crystal by up to 0.3%, which is averaged out in the structure that is given.", "The ground state's bands, in r²SCAN, touch or overlap only slightly, and that functional can close a real gap."]}, "run_times": {"this_property": ["r²SCAN single point (18 atoms, 98 k-points, spin-polarised): 34 s on 8 vCPUs (Intel Xeon).", "NumPy and SciPy, dipolar sum over the spin density: 11 s on 8 vCPUs (Intel Xeon).", "r²SCAN single point with force-theorem magnetic anisotropy, continued from the converged state, 2 runs (18 atoms, 98 k-points, spin-polarised): 2.4 min and 7.3 min (784-point k-mesh for the non-self-consistent bands) on 8 vCPUs (Intel Xeon).", "Together these used 83 vCPU-minutes."]}}